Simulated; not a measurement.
{"formula": "YScCr2O6", "space_group": "R3", "property": "electric field gradients and quadrupole couplings", "method": {"name": "r²SCAN+U (U = 1 eV on Cr)", "program": "dft", "known_error": "In our tests on 74 crystals, none a known magnet or with a U, 83 quadrupole couplings lay typically 10% from the measured ones, but small ones can be far off, and in four salts with nearly degenerate d orbitals Fe's Mössbauer splittings were mostly 1.6 to 3 times too large."}, "notes": ["The gradients are for atoms at rest. Vzz is the tensor's principal value of largest size. A coupling is the size of eQVzz/h, for the isotope's tabulated quadrupole moment Q (Stone, IAEA, INDC(NDS)-0833, 2021). A site's number counts its element's sites in the structure's order.", "The gradients are those of the magnetic state, whose order, uneven filling of the orbitals or slight distortion can give a site a gradient or an asymmetry that the structure's symmetry forbids. Where it makes a site's atoms differ, the largest is given. An NQR line leaves out the hyperfine field of that order, which would split it.", "The remaining notes are on the crystal's structure and ground state.", "In our tests on oxides, the gap in r²SCAN with a U missed measured ones by 0.5 eV on average, and was about as often too wide as too narrow.", "r²SCAN+U can choose the wrong magnetic order, or give one to a crystal that really has none."], "values": {"sites": {"Y": {"Vzz_1e21_V_per_m2": 11.4, "asymmetry": 0.0}, "Sc": {"Vzz_1e21_V_per_m2": 3.57, "asymmetry": 0.0, "Vzz_axis": "along c", "isotope": "45Sc", "quadrupole_coupling_size_MHz": 19.0, "highest_NQR_line_MHz": 4.07}, "Cr1": {"Vzz_1e21_V_per_m2": 0.007, "asymmetry": 0.0, "isotope": "53Cr", "quadrupole_coupling_size_MHz": 0.024, "highest_NQR_line_MHz": 0.012}, "Cr2": {"Vzz_1e21_V_per_m2": 0.3, "asymmetry": 0.0, "isotope": "53Cr", "quadrupole_coupling_size_MHz": 1.08, "highest_NQR_line_MHz": 0.539}, "O1": {"Vzz_1e21_V_per_m2": 4.21, "asymmetry": 0.11, "isotope": "17O", "quadrupole_coupling_size_MHz": 2.6, "highest_NQR_line_MHz": 0.779}, "O2": {"Vzz_1e21_V_per_m2": 5.14, "asymmetry": 0.24, "isotope": "17O", "quadrupole_coupling_size_MHz": 3.18, "highest_NQR_line_MHz": 0.944}}}, "structure": {"cell": {"a": 5.29, "c": 13.541}, "sites": [["Y", "3a", 0, 0, 0], ["Sc", "3a", 0, 0, 0.4866], ["Cr", "3a", 0, 0, 0.2746], ["Cr", "3a", 0, 0, 0.7774], ["O", "9b", 0.0134, 0.3824, 0.5343], ["O", "9b", 0.0201, 0.607, 0.0373]], "relaxed_in": "r²SCAN+U (U = 1 eV on Cr)", "starting_structure": "a calculated one from the Alexandria database"}, "ground_state": {"method": "r²SCAN+U", "program": "dft", "energy_above_hull_meV_per_atom": 63, "magnetic_order": "antiferromagnetic"}, "run_times": {"this_property": ["r²SCAN+U single point with electric field gradients (20 atoms, 196 k-points, spin-polarised): 19 s on 16 vCPUs (AMD EPYC)."]}}